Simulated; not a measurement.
{"property": "binding energies and charge levels of a defect pair", "host": "monoclinic ZrO₂", "formula": "ZrO2", "space_group": "P2_1/c", "defect": "Ge on a site of Zr next to an interstitial F", "symbol": "Ge_Zr–F_i", "method": "The defects' values and the gaps are calculated by DFT, and not measured. The main ones are the hybrid HSE06's, with PBE0's and r²SCAN's beside them where those were obtained. The program is the DFT code, a plane-wave PAW code, at 420 eV, with one mean-value k-point in each supercell. In every functional the cell is held at r²SCAN's lattice, and the host's sites and the distances between them are r²SCAN's. At each charge r²SCAN relaxed many starts in the small cell (sites, bonds made or broken, spins and random moves), and the best of those in the main cell. HSE06 then relaxed the best few at the charges that might be stable, with further starts where a carrier might settle on one atom. PBE0, whose gap is wider, relaxed HSE06's lowest states again. Charged cells have Kumagai and Oba's correction (Phys. Rev. B 89, 195205), by our own code, with the static permittivity. Band edges are the perfect crystal's in the same functional, a hybrid's from a coarse mesh plus r²SCAN's change to a fine one, and they aren't shifted to the measured gap. As a check of the size, r²SCAN's lowest structures were relaxed again in the large cell. There is no spin–orbit coupling, dispersion term or vibrational energy. Each run's spin is collinear and fixed. Open shells with no net spin were tried only on dangling bonds in a covalent crystal, or where some moments had turned over by themselves. Holes on separate anions were mostly tried only with parallel spins, so their net spin is undecided.", "known_error": "Against 60 measured levels of pairs, most of them in Si and none a deep one in an oxide, this method's HSE06 missed by 0.09 eV on average and by at most 0.42, so close levels or spins may be in the wrong order, and 14 of the 60 came out metastable or at or beyond a band's edge. Against 18 measured binding energies HSE06 missed by 0.21 eV on average and by at most 0.74, nearly always binding too strongly. Other functionals' values weren't checked against measurements. Levels in wide-gap oxides and nitrides are probably less sure, since they move with the share of exact exchange. The large cell moved about 95% of r²SCAN's levels and bindings by 0.09 eV or less, though it tends to move a layered host's further. Searching 61 defects again, with three times the random moves, found a lower state in HSE06 for 5 of them, by 0.2 to 0.5 eV, and at 7 of 183 stable charges.", "definitions": "The two parts are nearest neighbours of their kinds of site, and an interstitial lies beside its partner or on an atom beside it. A binding energy is the separate parts' energy less the pair's, so it's positive where they attract. At a fixed charge the parts share it in the cheapest way that their counted states allow, which may leave a hole (h⁺) or an electron (e⁻) to the crystal. At a given Fermi level each has its own stable charge, and electrons come and go at that level. A neutral defect is the lowest of its neutral state and its charged ones with their carriers given to the crystal, at the band's edge or self-trapped. Each charge has the lowest sites, shape and spin that were found for it, so a level may join states on unlike sites. Levels are thermodynamic. Stable charges, structures and unlabelled values are HSE06's. A level at or just beyond an edge is of a localised state, and may lie inside the real gap, above all where HSE06's is too narrow. Another functional's values are for the same charges, from its own valence band, and may lie outside its own gap. They're left out where no such state was obtained in it, or its lowest isn't counted. A state isn't counted if a carrier has over 30% of its weight spread on the far half of the atoms, so shallow, hydrogen-like levels are missing, and such a donor or acceptor shows as charged across the gap. Nor is one in which the host breaks down at an extreme charge, by joining its anions with more holes than the parts bring or by further atoms leaving their sites, though most that have a milder charge's shape do count, as do most pairs with v_O at +2. Such states weren't searched in full. A state's energy is its cell's less the perfect cell's, with its electrons exchanged at the valence band's top and no reservoir for its atoms. Its nearest atoms are in Å from its middle. An atom's moment is the spin in its share of the cell, which can be a neighbour's dangling bond's. A small v is a vacancy.", "notes_with_values_in_HSE06_unless_they_name_another_method": ["Some of these results are doubtful; see the notes after them."], "band_gap_eV": {"HSE06": 5.21, "PBE0": 5.97, "r2SCAN": 4.16}, "binding_energies": {"at_fixed_charge": [{"reaction": "Ge_Zr(+1) + F_i(+1) → Ge_Zr–F_i(+2)", "doubt": "Undecided, since in HSE06 it would move by +0.9 eV with the rearranged states that aren't counted.", "binding_eV": {"HSE06": 0.14, "PBE0": 0.14}}, {"reaction": "Ge_Zr(0) + F_i(0) → Ge_Zr–F_i(0)", "binding_eV": {"HSE06": 0.58, "PBE0": 0.58, "r2SCAN": 0.54, "r2SCAN_in_the_large_cell": 0.56}}, {"reaction": "Ge_Zr(0) + F_i(-1) → Ge_Zr–F_i(-1)", "binding_eV": {"HSE06": 0.26, "PBE0": 0.26, "r2SCAN": 0.26, "r2SCAN_in_the_large_cell": 0.32}}, {"reaction": "Ge_Zr(-2) + F_i(-1) → Ge_Zr–F_i(-3)", "binding_eV": {"HSE06": -0.02, "PBE0": -0.02, "r2SCAN": -0.04, "r2SCAN_in_the_large_cell": -0.06}}], "by_fermi_level_in_HSE06": [{"fermi_level": "the host's own trapped hole's", "reaction": "Ge_Zr(+1) + F_i(+1) → Ge_Zr–F_i(+2)", "doubt": "Undecided, since in HSE06 it would move by +1.3 eV with the rearranged states that aren't counted.", "binding_eV": {"HSE06": 0.14}}, {"fermi_level": "mid-gap", "reaction": "Ge_Zr(0) + F_i(-1) → Ge_Zr–F_i(-1)", "binding_eV": {"HSE06": 0.26}}, {"fermi_level": "the conduction band's bottom", "reaction": "Ge_Zr(-2) + F_i(-1) → Ge_Zr–F_i(-3)", "binding_eV": {"HSE06": -0.02}}], "between_neutral_defects_in_HSE06": {"binding_eV": {"HSE06": 0.58}, "with_their_carriers_in_the_crystal": []}}, "stable_charges_in_HSE06": [2, 0, -1, -3], "charge_transition_levels": [{"transition": "(+2/0)", "above_valence_band_eV": {"HSE06": 0.33, "PBE0": 0.71}, "below_conduction_band_in_HSE06_eV": 4.88}, {"transition": "(0/-1)", "above_valence_band_eV": {"HSE06": 1.62, "PBE0": 2.0, "r2SCAN": 0.94, "r2SCAN_in_the_large_cell": 0.9}, "below_conduction_band_in_HSE06_eV": 3.59}, {"transition": "(-1/-3)", "above_valence_band_eV": {"HSE06": 3.84, "PBE0": 4.24, "r2SCAN": 3.19, "r2SCAN_in_the_large_cell": 3.24}, "below_conduction_band_in_HSE06_eV": 1.36}], "levels_of_metastable_charges_between": [{"transition": "(+2/+1)", "above_valence_band_eV": {"HSE06": 0.43}, "below_conduction_band_in_HSE06_eV": 4.78}, {"transition": "(+1/0)", "above_valence_band_eV": {"HSE06": 0.24, "r2SCAN": -0.41}, "below_conduction_band_in_HSE06_eV": 4.97}, {"transition": "(-1/-2)", "above_valence_band_eV": {"HSE06": 4.22, "r2SCAN": 3.52}, "below_conduction_band_in_HSE06_eV": 0.99}, {"transition": "(-2/-3)", "above_valence_band_eV": {"HSE06": 3.47, "r2SCAN": 2.86}, "below_conduction_band_in_HSE06_eV": 1.73}], "parts_alone": {"Ge_Zr": {"stable_charges_in_HSE06": [1, 0, -2], "charge_transition_levels": [{"transition": "(+1/0)", "above_valence_band_eV": {"HSE06": 0.58, "PBE0": 0.96, "r2SCAN": 0.04, "r2SCAN_in_the_large_cell": 0.03}, "below_conduction_band_in_HSE06_eV": 4.63}, {"transition": "(0/-2)", "above_valence_band_eV": {"HSE06": 3.71, "PBE0": 4.09, "r2SCAN": 3.04, "r2SCAN_in_the_large_cell": 3.05}, "below_conduction_band_in_HSE06_eV": 1.5}], "levels_of_metastable_charges_between": [{"transition": "(0/-1)", "above_valence_band_eV": {"HSE06": 3.96, "PBE0": 4.35, "r2SCAN": 3.24, "r2SCAN_in_the_large_cell": 3.25}, "below_conduction_band_in_HSE06_eV": 1.25}, {"transition": "(-1/-2)", "above_valence_band_eV": {"HSE06": 3.46, "PBE0": 3.84, "r2SCAN": 2.84, "r2SCAN_in_the_large_cell": 2.84}, "below_conduction_band_in_HSE06_eV": 1.75}]}, "F_i": {"stable_charges_in_HSE06": [1, 0, -1], "charge_transition_levels": [{"transition": "(+1/0)", "above_valence_band_eV": {"HSE06": 0.52, "PBE0": 0.9, "r2SCAN": -0.06, "r2SCAN_in_the_large_cell": -0.05}, "below_conduction_band_in_HSE06_eV": 4.69}, {"transition": "(0/-1)", "above_valence_band_eV": {"HSE06": 1.3, "PBE0": 1.68, "r2SCAN": 0.65, "r2SCAN_in_the_large_cell": 0.66}, "below_conduction_band_in_HSE06_eV": 3.91}]}}, "states": [{"method": "HSE06", "charge": 2, "stable_for_fermi_levels_eV": [0.0, 0.33], "net_spin_μB": 1, "structure": "One Ge lies 0.42 Å from a 7-fold site of Zr, with 6 O at 1.85 to 1.97 Å. One F lies between the sites, with 5 O at 2.10 to 2.64 Å and 2 Zr at 2.10 to 2.51 Å. Those two atoms are 3.12 Å apart. Its largest moments, in μB, are 0.92 on O, -0.79 on O and 0.79 on O. With opposed moments it may be a broken-symmetry stand-in, in which case the true spin state and the gaps to other spins may differ.", "energy_eV": {"HSE06": -909.14}, "of_which_Kumagai_Oba_correction_eV": 0.222, "nearest_atoms": ["Ge -0.57 1.45 -0.11", "F 0.57 -1.45 0.11", "O 1.05 2.36 -0.05", "O -1.62 2.71 0.84", "O 0.13 0.66 1.48", "O -1.30 2.35 -1.64", "O -1.98 0.16 0.34", "O 0.34 0.17 -1.31", "O 1.35 -3.35 -0.31", "Zr 2.44 -1.42 -0.83", "Zr -0.89 -1.02 2.11", "O 0.73 -2.20 2.54", "O -1.74 -2.50 0.83", "O -1.23 -2.60 -1.80", "O 3.01 0.07 0.55", "Zr -0.66 -4.12 -0.43", "O 1.55 -2.05 -2.65", "O -1.93 -0.12 -2.30"], "next_state_found": {"method": "HSE06", "higher_by_eV": {"HSE06": 0.01}, "net_spin_μB": 3, "structure": "One Ge lies 0.42 Å from a 7-fold site of Zr, with 6 O at 1.85 to 1.98 Å. One F lies between the sites, with 5 O at 2.11 to 2.63 Å and 2 Zr at 2.11 to 2.48 Å. Those two atoms are 3.12 Å apart. Its largest moments, in μB, are 0.92 on O, 0.80 on O, 0.79 on O and 0.21 on F."}}, {"method": "HSE06", "charge": 1, "stable_for_fermi_levels_eV": null, "net_spin_μB": 0, "structure": "One Ge lies 0.41 Å from a 7-fold site of Zr, with 6 O at 1.85 to 2.01 Å. One F lies between the sites, with 5 O at 2.10 to 2.59 Å and 2 Zr at 2.10 to 2.48 Å. Those two atoms are 3.13 Å apart. Its largest moments, in μB, are 0.86 on O and -0.80 on O. With opposed moments it may be a broken-symmetry stand-in, in which case the true spin state and the gaps to other spins may differ.", "energy_eV": {"HSE06": -908.715}, "of_which_Kumagai_Oba_correction_eV": 0.038}, {"method": "HSE06", "charge": 0, "stable_for_fermi_levels_eV": [0.33, 1.62], "net_spin_μB": 1, "structure": "One O lies between the sites, with 3 O at 2.07 to 2.61 Å, 3 Zr at 2.20 to 2.25 Å and 1 F at 2.40 Å. One F lies between the sites, with 3 Zr at 2.14 to 2.64 Å, 7 O at 2.40 to 2.77 Å and 1 Ge at 2.65 Å. One Ge lies on a 7-fold site of Zr, with 5 O at 1.80 to 2.31 Å. A 3-fold site of O is empty, 1.49 Å from the O, 1.13 Å from the F and 2.35 Å from the Ge. Its largest moments, in μB, are 0.61 on O and 0.36 on O.", "energy_eV": {"HSE06": -908.479}, "of_which_Kumagai_Oba_correction_eV": 0, "nearest_atoms": ["O 0.24 0.40 -1.68", "F -0.71 -0.92 0.09", "Ge 0.56 0.57 1.88", "O -0.50 -0.72 2.54", "O -0.80 1.53 1.18", "O 1.31 1.87 2.92", "O 1.77 -0.29 0.79", "Zr -1.68 0.97 -0.66", "Zr 0.99 -1.57 -1.04", "O 0.39 -1.13 -3.07", "Zr 1.43 0.63 -3.55", "O 1.85 -0.57 3.43", "O -3.03 -0.51 0.67", "O -0.59 -2.86 -1.45", "O -0.69 2.67 -1.27", "O 2.68 -0.51 -1.88", "Zr -2.19 -1.96 2.01", "O 2.25 2.13 -2.28", "O 1.89 2.33 0.30", "O -0.21 1.78 -3.98", "O -2.49 -0.51 -1.98", "O -1.03 -3.47 1.28"], "next_state_found": {"method": "HSE06", "higher_by_eV": {"HSE06": 0.21}, "net_spin_μB": 1, "structure": "One O lies between the sites, with 3 Zr at 2.16 to 2.46 Å, 5 O at 2.27 to 2.77 Å, 1 F at 2.44 Å and 1 Ge at 2.79 Å. One F lies between the sites, with 3 Zr at 2.18 to 2.59 Å and 6 O at 2.41 to 2.71 Å. One Ge lies on a 7-fold site of Zr, with 5 O at 1.80 to 2.30 Å. A 3-fold site of O is empty, 1.37 Å from the O, 1.18 Å from the F and 2.37 Å from the Ge. Its largest moments, in μB, are 0.78 on O and 0.16 on O."}}, {"method": "HSE06", "charge": -1, "stable_for_fermi_levels_eV": [1.62, 3.84], "net_spin_μB": 0, "structure": "One O lies between the sites, with 3 Zr at 2.02 to 2.32 Å, 2 O at 2.40 to 2.56 Å and 1 F at 2.41 Å. One F lies between the sites, with 3 Zr at 2.16 to 2.47 Å, 7 O at 2.41 to 2.75 Å and 1 Ge at 2.69 Å. One Ge lies on a 7-fold site of Zr, with 5 O at 1.80 to 2.30 Å. A 3-fold site of O is empty, 1.29 Å from the O, 1.28 Å from the F and 2.37 Å from the Ge.", "energy_eV": {"HSE06": -906.858}, "of_which_Kumagai_Oba_correction_eV": 0.097, "nearest_atoms": ["O 0.26 0.44 -1.54", "F -0.74 -1.01 0.11", "Ge 0.58 0.60 1.81", "Zr -1.54 0.97 -0.79", "O -0.49 -0.68 2.48", "O -0.79 1.55 1.11", "O 1.31 1.91 2.85", "O 1.79 -0.27 0.75", "Zr 0.94 -1.51 -1.16", "O 1.85 -0.53 3.36", "Zr 1.36 0.58 -3.57", "O 0.46 -1.22 -3.27", "O -3.04 -0.49 0.58", "O -0.59 -2.83 -1.55", "Zr -2.17 -1.92 1.91", "O -0.73 2.78 -1.35", "O 2.68 -0.49 -1.96", "O 1.89 2.37 0.23", "O -1.05 -3.48 1.21", "O 2.23 2.14 -2.36", "O -2.46 -0.50 -2.09", "O -0.26 1.75 -4.01"], "next_state_found": {"method": "HSE06", "higher_by_eV": {"HSE06": 0.07}, "net_spin_μB": 0, "structure": "One O lies between the sites, with 3 Zr at 2.04 to 2.37 Å, 1 F at 2.38 Å, 3 O at 2.43 to 2.60 Å and 1 Ge at 2.60 Å. One F lies between the sites, with 3 Zr at 2.21 to 2.45 Å and 8 O at 2.38 to 2.86 Å. One Ge lies on a 7-fold site of Zr, with 4 O at 1.79 to 1.82 Å. A 3-fold site of O is empty, 1.15 Å from the O, 1.32 Å from the F and 2.31 Å from the Ge."}}, {"method": "HSE06", "charge": -2, "stable_for_fermi_levels_eV": null, "net_spin_μB": 1, "structure": "One F lies between the sites, with 3 Zr at 2.13 to 2.46 Å and 6 O at 2.27 to 2.56 Å. One Ge lies 0.46 Å from a 7-fold site of Zr, with 3 O at 1.81 to 1.86 Å. Those two atoms are 3.39 Å apart. Its largest moments, in μB, are 0.49 on Ge.", "energy_eV": {"HSE06": -902.642}, "of_which_Kumagai_Oba_correction_eV": 0.332}, {"method": "HSE06", "charge": -3, "stable_for_fermi_levels_eV": [3.84, 5.21], "net_spin_μB": 0, "structure": "One F lies between the sites, with 3 Zr at 2.18 to 2.72 Å and 6 O at 2.32 to 2.78 Å. One Ge lies 0.41 Å from a 7-fold site of Zr, with 3 O at 1.94 to 2.02 Å. Those two atoms are 2.86 Å apart.", "energy_eV": {"HSE06": -899.169}, "of_which_Kumagai_Oba_correction_eV": 0.712, "nearest_atoms": ["F -0.19 -1.38 -0.32", "Ge 0.19 1.38 0.32", "O -0.61 2.95 1.11", "O -1.56 0.57 0.19", "O -0.25 2.07 -1.52", "Zr 0.94 -1.70 -2.15", "Zr -2.16 -1.31 0.79", "O -0.80 -2.77 1.44", "O -0.10 -3.42 -1.62", "O 1.99 -0.39 -0.97", "O -0.72 -0.51 -2.61", "O 2.33 2.58 -0.77", "O 1.38 -0.35 1.99", "Zr 0.54 -3.90 0.40", "O 1.83 2.50 2.18", "O 2.15 -2.86 -0.54"], "next_state_found": {"method": "HSE06", "higher_by_eV": {"HSE06": 0.11}, "net_spin_μB": 0, "structure": "One Ge lies 0.38 Å from a 7-fold site of Zr, with 3 O at 1.91 to 2.01 Å. One F lies between the sites, with 3 Zr at 2.17 to 2.41 Å and 7 O at 2.26 to 2.66 Å. Those two atoms are 3.00 Å apart."}}], "search": {"charges_tried": [-5, -4, -3, -2, -1, 0, 1, 2], "r2SCAN_relaxations_in_the_small_cell": 497, "r2SCAN_relaxations_in_the_main_cell": 70, "HSE06_relaxations": 52}, "host_crystal": {"lattice": "relaxed in r²SCAN", "primitive_cell_Å": ["5.1540 0.0000 -0.0098", "0.0000 5.2256 0.0000", "-0.8618 0.0000 5.2606"], "atoms_Å": ["Zr 0.9036 0.2201 1.5249", "Zr 3.3885 5.0055 3.7259", "Zr 3.8195 2.8328 1.0956", "Zr 0.4727 2.3927 4.1552", "O -0.1904 3.8812 2.7459", "O 4.4826 1.3444 2.5049", "O 4.0516 1.2684 5.1352", "O 0.2405 3.9572 0.1156", "O 1.6574 0.8734 3.4432", "O 2.6348 4.3522 1.8076", "O 2.2039 3.4861 4.4379", "O 2.0883 1.7394 0.8129"], "static_permittivity_in_r2SCAN_xx_yy_zz": [22.5, 21.0, 16.8], "supercells": {"small": {"atoms": 72, "nearest_image_Å": 9.6}, "main": {"atoms": 144, "nearest_image_Å": 12.5, "matrix": [[-1, -2, -1], [1, -2, 1], [-2, 1, 1]], "k_point": [0.23, -0.23, 0.208]}, "large": {"atoms": 288, "nearest_image_Å": 16}}}, "notes_on_the_results": {"notes_with_values_in_HSE06_unless_they_name_another_method": ["Ge_Zr–F_i(+2) is metastable: in r²SCAN the same atoms are 2.14 eV lower as another defect, which isn't counted and wasn't itself searched. There: One O lies between the sites, with 1 O at 1.34 Å and 2 Zr at 2.22 to 2.68 Å. One Ge lies 0.55 Å from a 7-fold site of Zr, with 6 O at 1.84 to 1.98 Å. One F lies on a 3-fold site of O, with 3 Zr at 2.16 to 2.31 Å and 6 O at 2.51 to 2.79 Å. Of the host's other atoms, these have drawn apart: Zr–O from 2.07 to 2.74 Å. Its largest moments, in μB, are 0.43 on O and 0.38 on O.", "Ge_Zr–F_i(+2) has another spin within 0.1 eV, so its spin is undecided.", "In r²SCAN, at some Fermi levels, the atoms of Ge_Zr–F_i are lower as another defect of charge +2, which isn't counted. There: One O lies between the sites, with 1 O at 1.34 Å and 2 Zr at 2.22 to 2.68 Å. One Ge lies 0.55 Å from a 7-fold site of Zr, with 6 O at 1.84 to 1.98 Å. One F lies on a 3-fold site of O, with 3 Zr at 2.16 to 2.31 Å and 6 O at 2.51 to 2.79 Å. Of the host's other atoms, these have drawn apart: Zr–O from 2.07 to 2.74 Å. Its largest moments, in μB, are 0.43 on O and 0.38 on O.", "Ge_Zr–F_i(+1) has a state in which atoms of the host have joined or left their sites to take the further holes, which isn't counted. It would lie under the less positive charges for a Fermi level below 1.91 eV.", "Ge_Zr–F_i(+2) has a state in which atoms of the host have joined or left their sites to take the further holes, which isn't counted. It would lie under the less positive charges for a Fermi level below 0.97 eV. The state that is given lies 1.27 eV above it.", "F_i(+1) is metastable: in r²SCAN the same atoms are 1.61 eV lower as another defect, which isn't counted and wasn't itself searched. There: One F lies on a 3-fold site of O, with 3 Zr at 2.17 to 2.27 Å and 5 O at 2.39 to 2.73 Å. One O lies 0.77 Å from a 3-fold site of O, with 1 O at 1.47 Å and 3 Zr at 2.17 to 2.36 Å. Those two atoms are 2.39 Å apart.", "F_i(+1) is metastable: in HSE06 the same atoms are 0.39 eV lower as another defect, which isn't counted and wasn't itself searched. There: One O lies between the sites, with 3 O at 2.06 to 2.31 Å, 3 Zr at 2.28 to 2.73 Å and 1 F at 2.39 Å. One F lies on a 3-fold site of O, with 3 Zr at 2.18 to 2.28 Å and 5 O at 2.39 to 2.70 Å. Those two atoms are 2.39 Å apart. Its largest moments, in μB, are 1.18 on O, 0.43 on O, 0.29 on O and 0.10 on O.", "F_i(0) has more of the host's atoms off their sites than at -1, so its further carriers may be held by the rearranged host as much as by the defect.", "In r²SCAN, at some Fermi levels, the atoms of F_i are lower as another defect of charge +1, which isn't counted. There: One F lies on a 3-fold site of O, with 3 Zr at 2.17 to 2.27 Å and 5 O at 2.39 to 2.73 Å. One O lies 0.77 Å from a 3-fold site of O, with 1 O at 1.47 Å and 3 Zr at 2.17 to 2.36 Å. Those two atoms are 2.39 Å apart.", "In HSE06 the host traps a hole by itself, 0.17 eV from the band's edge, so a further one that a defect holds no more than 0.05 eV deeper isn't counted."]}, "run_times": ["search of many r²SCAN relaxations, four at a time, in the small cell, 11 runs (72 to 73 atoms): 894 to 2,037 s each on 16 vCPUs (AMD EPYC).", "r²SCAN relaxation, in the main cell, 71 runs: 39 to 345 s each on 8 vCPUs (AMD EPYC, Intel Xeon).", "HSE06 band edges, in the primitive cell (12 atoms): 15 s on 32 vCPUs (AMD EPYC).", "r²SCAN band edges, in the primitive cell, 2 runs (12 atoms): 4 to 33 s each on 32 vCPUs (AMD EPYC).", "HSE06 relaxation, in the main cell, 53 runs: 6 to 24 s each on one H100.", "r²SCAN relaxation, in the large cell, 5 runs: 4 to 12 s each on one H100.", "PBE0 relaxation, in the main cell, 5 runs: 6 to 13 s each on one H100.", "PBE0 band edges, in the primitive cell (12 atoms): 13 s on 32 vCPUs (AMD EPYC)."]}